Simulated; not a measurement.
{"formula": "Sr3Zn3Bi", "space_group": "P6_3/m", "property": "electric field gradients and quadrupole couplings", "method": {"name": "r²SCAN", "program": "dft", "known_error": "In our tests on 74 crystals, 83 quadrupole couplings of various elements lay typically 10% from the measured ones, and within 25% four times in five, though small ones can be far off."}, "notes": ["The gradients are for atoms at rest. Vzz is the tensor's principal value of largest size. A coupling is the size of eQVzz/h, for the isotope's tabulated quadrupole moment Q (Stone, IAEA, INDC(NDS)-0833, 2021, and for Bi arXiv:2503.19488). The gradients are calculated with harder PAW data than usual, which can change the gradients at elements other than Bi by about a tenth.", "Spin–orbit coupling is left out, which can move the gradients at and beside Bi. In our tests it moved some heavy elements' by next to nothing, and Bi's in Bi₂Se₃ by over half."], "caution": "Some of these results are doubtful; see the notes after them.", "values": {"sites": {"Sr": {"Vzz_1e21_V_per_m2": 7.39, "asymmetry": 0.54, "isotope": "87Sr", "quadrupole_coupling_size_MHz": 54.5, "highest_NQR_line_MHz": 8.86}, "Zn": {"Vzz_1e21_V_per_m2": null}, "Bi": {"Vzz_1e21_V_per_m2": -43.2, "asymmetry": 0.0, "Vzz_axis": "along c", "isotope": "209Bi", "quadrupole_coupling_size_MHz": 441, "highest_NQR_line_MHz": 73.5}}}, "structure": {"cell": {"a": 10.463, "c": 4.561}, "sites": [["Sr", "6h", 0.4094, 0.1076, 0.25], ["Zn", "6h", 0.0341, 0.8752, 0.25], ["Bi", "2c", "1/3", "2/3", 0.25]], "relaxed_in": "r²SCAN", "starting_structure": "a calculated one from the Alexandria database"}, "ground_state": {"method": "r²SCAN", "program": "dft", "energy_above_hull_meV_per_atom": 79, "magnetic_order": "none"}, "notes_on_the_results": {"notes": ["In 10²¹ V/m², Vzz comes out as +0.9 (asymmetry 0.12) at Zn. That isn't given as a value, since it changes much with the k-points.", "By Löwdin's projections, Bi's p orbital along the axis of Vzz holds 1.43 electrons, and the two across it 1.31 each on average. These counts move charge from anions to cations, so they compare only between sites with like neighbours, and to about 0.03 electron. In our tests an imbalance of under 0.2 electron followed the gradient poorly.", "At Sr, a coarser mesh of k-points may change the gradient by up to a quarter, or by 0.04 × 10²¹ V/m² where it is small."]}, "run_times": {"this_property": ["r²SCAN single point with electric field gradients, 2 runs (14 atoms, 800 eV cutoff): 16 s (275 k-points) and 63 s (504 k-points) on 16 vCPUs.", "r²SCAN single point (14 atoms, 275 k-points): 26 s on 16 vCPUs (Intel Xeon).", "Together these used 28 vCPU-minutes."]}}